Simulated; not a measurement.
{"formula": "Ba2Pt4GaSb3", "space_group": "P-4m2", "property": "electric field gradients and quadrupole couplings", "method": {"name": "r²SCAN", "program": "dft", "known_error": "These runs use's own PAW data, which differ from the ground state's."}, "notes": ["The gradients are for atoms at rest. Vzz is the tensor's principal value of largest size. A coupling is the size of eQVzz/h, for the isotope's tabulated quadrupole moment Q (Stone, IAEA, INDC(NDS)-0833, 2021). A site's number counts its element's sites in the structure's order.", "Spin–orbit coupling is left out, which can move the gradients at and beside Pt and Sb. In our tests it moved some heavy elements' by next to nothing, and Bi's in Bi₂Se₃ by over half."], "caution": "Some of these results are doubtful; see the notes after them.", "values": {"sites": {"Ba": {"Vzz_1e21_V_per_m2": -0.83, "asymmetry": 0.26, "isotope": "137Ba", "quadrupole_coupling_size_MHz": 4.72, "highest_NQR_line_MHz": 2.39}, "Pt1": {"Vzz_1e21_V_per_m2": 3.46, "asymmetry": 0.0, "Vzz_axis": "along c"}, "Pt2": {"Vzz_1e21_V_per_m2": 2.44, "asymmetry": 0.0, "Vzz_axis": "along c"}, "Pt3": {"Vzz_1e21_V_per_m2": 12.4, "asymmetry": 0.42, "Vzz_axis": "at right angles to c"}, "Ga": {"Vzz_1e21_V_per_m2": -2.12, "asymmetry": 0.0, "isotope": "69Ga", "quadrupole_coupling_size_MHz": 8.78, "highest_NQR_line_MHz": 4.39}, "Sb1": {"Vzz_1e21_V_per_m2": -12.8, "asymmetry": 0.0, "isotope": "121Sb", "quadrupole_coupling_size_MHz": 168, "highest_NQR_line_MHz": 50.3}, "Sb2": {"Vzz_1e21_V_per_m2": 4.26, "asymmetry": 0.73, "isotope": "121Sb", "quadrupole_coupling_size_MHz": 55.9, "highest_NQR_line_MHz": 15.5}}}, "structure": {"cell": {"a": 4.706, "c": 10.607}, "sites": [["Ba", "2g", 0, 0.5, 0.2508], ["Pt", "1a", 0, 0, 0], ["Pt", "1b", 0.5, 0.5, 0], ["Pt", "2g", 0, 0.5, 0.6152], ["Ga", "1c", 0.5, 0.5, 0.5], ["Sb", "1d", 0, 0, 0.5], ["Sb", "2g", 0, 0.5, 0.8741]], "relaxed_in": "r²SCAN", "starting_structure": "a calculated one from the Alexandria database"}, "ground_state": {"method": "r²SCAN", "program": "dft", "energy_above_hull_meV_per_atom": 25, "magnetic_order": "none"}, "notes_on_the_results": {"notes": ["At Pt2, a coarser mesh of k-points changes the gradient by 17%.", "By Löwdin's projections in the DFT code, Pt1's d orbitals hold 9.14 electrons, and dxy + dx²−y² − (dxz + dyz)/2 − dz² is +0.01, with z along the axis of Vzz; Pt2's d orbitals hold 9.14 electrons, and dxy + dx²−y² − (dxz + dyz)/2 − dz² is −0.01, with z along the axis of Vzz; Pt3's d orbitals hold 9.06 electrons, and dxy + dx²−y² − (dxz + dyz)/2 − dz² is +0.04, with z along the axis of Vzz. These counts move charge from anions to cations, so they compare only between sites with like neighbours, and to about 0.03 electron. A positive imbalance makes Vzz more positive, but uneven p orbitals, which aren't counted, often outweigh it.", "The gradient at Pt1, Pt2 and Pt3 is what is left of large parts that cancel.", "At Ba, Ga, Sb1 and Sb2, a coarser mesh of k-points may change the gradient by up to a quarter, or by 0.04 × 10²¹ V/m² where it is small.", "We haven't compared a gradient at Pt1, Pt2 and Pt3 with measurement, so the known error doesn't cover it."]}, "run_times": {"this_property": ["r²SCAN single point with electric field gradients (10 atoms, 1,620 k-points): 94 s on 4 vCPUs (Intel Xeon).", "r²SCAN single point with electric field gradients on a coarser k-mesh as a check (10 atoms, 768 k-points): 2.6 min on 4 vCPUs (Intel Xeon).", "r²SCAN single point (10 atoms, 384 k-points): 39 s on 4 vCPUs (AMD EPYC).", "Together these used 19 vCPU-minutes."]}}